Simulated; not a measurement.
{"material": "amorphous Hf₃₀Zr₂₅Ti₂₃Al₂₂ oxide", "nominal_atomic_percent": {"Al": 7.61, "Hf": 10.38, "O": 65.4, "Ti": 7.96, "Zr": 8.65}, "how_its_cells_were_made": "The learned potential PET-MAD-S 1.6 cooled 6 melts of about 100 atoms (starting temperature 4000 to 4500 K) at 88 to 99 K/ps, with its pressure corrected to DFT's, to 45% of their starting temperature, and then to 300 K in a few ps. VASP, in r²SCAN+rVV10 without spin, then relaxed each glass's atoms and volume at 0 K. Springs kept the hot anions from pairing. So fast a quench leaves more disorder than a real glass has, and the composition may really crystallise or unmix.", "cell": "Number 5 of 5. One cell's values scatter about the glass's.", "atoms_in_the_cell": {"Al": 8, "Hf": 10, "O": 66, "Ti": 8, "Zr": 9}, "structure": {"method": "A learned potential's quench, last relaxed in r²SCAN+rVV10 by our DFT code.", "cubic_cell_side_angstrom": 10.648, "positions_angstrom": {"Al": [[10.61, 5.25, 10.05], [4.36, 6.33, 2.67], [0.5, 2.59, 1.18], [8.16, 4.0, 9.16], [2.94, 3.67, 2.98], [8.33, 9.45, 2.39], [3.34, 1.72, 1.27], [0.39, 8.01, 0.94]], "Hf": [[7.98, 3.01, 6.18], [5.09, 7.3, 9.75], [7.69, 10.14, 7.8], [5.09, 4.08, 8.22], [2.7, 5.31, 0.4], [2.13, 2.73, 8.86], [4.74, 8.0, 5.77], [10.34, 5.27, 6.64], [7.15, 6.43, 3.56], [4.47, 0.5, 9.06]], "O": [[1.27, 8.48, 7.95], [9.29, 8.35, 1.47], [2.82, 8.76, 5.95], [8.24, 0.4, 9.77], [10.14, 8.0, 10.0], [8.05, 8.19, 8.67], [5.36, 7.74, 3.08], [1.66, 3.38, 4.23], [9.11, 6.79, 4.25], [4.04, 3.71, 4.48], [4.26, 5.33, 6.96], [0.31, 8.88, 5.33], [3.92, 4.19, 9.77], [0.5, 1.86, 10.21], [4.32, 2.83, 2.21], [7.09, 10.52, 1.81], [9.95, 10.02, 7.86], [7.71, 4.25, 3.9], [1.43, 4.35, 9.67], [6.92, 3.3, 8.13], [5.59, 5.12, 3.04], [7.94, 5.9, 1.69], [0.95, 1.54, 7.62], [9.62, 3.4, 8.34], [6.04, 2.85, 5.62], [3.06, 7.01, 9.41], [0.12, 6.08, 8.37], [1.73, 3.89, 6.94], [2.13, 3.31, 1.37], [2.75, 1.08, 5.73], [4.06, 2.3, 7.81], [5.29, 1.2, 3.84], [10.06, 3.38, 5.68], [6.29, 5.81, 8.89], [0.92, 6.35, 0.55], [5.8, 0.26, 7.53], [1.71, 9.16, 0.27], [9.42, 7.22, 6.66], [9.84, 2.19, 2.37], [5.25, 9.8, 5.15], [7.51, 8.56, 3.63], [10.24, 4.15, 0.89], [0.27, 0.87, 5.24], [1.14, 6.09, 5.39], [8.8, 5.51, 9.81], [8.26, 5.03, 6.76], [4.35, 6.47, 0.85], [2.84, 5.41, 2.52], [9.5, 10.04, 3.54], [6.93, 2.56, 2.1], [8.06, 2.99, 10.63], [1.72, 0.96, 2.0], [1.12, 8.39, 2.54], [2.79, 10.37, 8.2], [6.36, 6.7, 5.46], [3.6, 6.68, 4.57], [5.7, 1.41, 10.37], [3.12, 1.56, 10.17], [3.24, 9.27, 3.45], [8.39, 1.28, 7.19], [7.79, 9.0, 6.19], [8.15, 1.62, 4.62], [4.35, 9.24, 9.75], [6.5, 8.05, 0.27], [4.05, 0.0, 1.54], [5.45, 7.92, 7.63]], "Ti": [[9.1, 8.44, 4.94], [2.53, 8.75, 9.3], [10.17, 8.06, 8.22], [2.33, 9.91, 1.99], [9.65, 1.16, 3.93], [5.83, 3.21, 3.57], [1.1, 2.5, 5.7], [7.21, 1.35, 0.53]], "Zr": [[2.94, 4.95, 5.57], [4.76, 1.15, 5.78], [8.48, 3.91, 1.93], [7.33, 6.83, 7.22], [8.24, 7.26, 0.07], [9.83, 1.4, 8.77], [5.33, 9.89, 3.06], [1.4, 10.23, 6.63], [1.79, 7.84, 4.41]]}}, "density": {"method": "The volume that VASP's r²SCAN+rVV10 gave after the learned potential's quench.", "known_error": "It was 4% from the measured density (root mean square) in 45 oxide glasses and dense films.", "g_per_cm3": 5.86}, "thermal_conductivity": {"method": "Calculated by the harmonic theory of Allen and Feldman, in r²SCAN+rVV10 without spin, by our plane-wave PAW DFT code. That relaxed the cell's atoms again at its volume, to 0.003 eV/Å, and found its force constants by perturbation theory, at 500 eV and Γ. They were interpolated to 4×4×4 wavevectors, with the long-ranged forces of the Born charges. A mode's diffusivity sums its couplings to the others by the heat flux, and we gave that sum's delta function a Gaussian's standard deviation of 1.2 meV, which is four spacings of the lower half of the modes. The modes have Bose–Einstein statistics, and the structure is frozen at every temperature. Anharmonicity, the long free paths of sound waves, any electrons' heat and a film's interfaces are left out.", "known_error": "It usually reads low, and it failed its check on films. For about 55 bulk oxide glasses at room temperature, it gave a median 0.8 of the measured value, and 0.65 to 1.1 for eight in ten. About a quarter of those were measured as diffusivities, which we multiplied by our own heat capacities. For 19 oxide and nitride films the median was 0.8 too, but that range was 0.5 to 1.6, and it predicted the changes between one laboratory's films no better than assuming none. In–Zn and In–Ga–Zn oxides read 0.45 to 0.75, and no oxide of Hf or Zr could be checked. Other temperatures are nearly unchecked, and the cold values can be much lower still, as Si₃N₄'s was at 100 K.", "cautions": ["Some of these results are doubtful; see the notes after them."], "at_300_k_w_per_m_k": 0.973, "along_x_y_and_z_at_300_k_w_per_m_k": [0.981, 1.01, 0.93], "by_temperature_w_per_m_k": {"100 K": 0.431, "150 K": 0.629, "200 K": 0.78, "250 K": 0.892, "300 K": 0.973, "400 K": 1.08, "500 K": 1.14, "600 K": 1.17}, "notes_on_the_results": {"cautions": ["In this cell, some interpolated modes away from Γ are imaginary, and are left out."]}}, "dielectric_response": {"method": "Perturbation theory in r²SCAN+rVV10 by our DFT code, on a shifted 2×2×2 mesh, with the ions' part from the harmonic modes at Γ. One soft mode can dominate that part in a cell.", "known_error": "These weren't themselves checked against measurements. In 356 oxide cells both constants were a median 2% above those of a method in VASP, whose static constant erred by about 25% against measured oxides. That one was 1.6 to 1.8 times too high for five of nine films with much La or Zr, and only 0.4 to 0.6 of the four highest measured constants, those of Nb₂O₅, SrTa₂O₆, LaLuO₃ and a bismuth borate.", "electronic_dielectric_constant": 4.34, "static_dielectric_constant": 21.3, "mean_born_charges_e": {"Al": 3.13, "Hf": 5.08, "O": -2.39, "Ti": 4.61, "Zr": 5.0}}, "notes_on_the_results": {"remarks": ["One melt gave no relaxation. The relaxation stalled."]}, "run_times": ["r²SCAN+rVV10 relaxation, perturbation theory with a field and Allen–Feldman sums in our DFT code (101 atoms): 712 s on 16 vCPUs (AMD EPYC)."]}